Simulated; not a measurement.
{"formula": "TlPdIO6", "space_group": "P312", "property": "relaxed structure and formation energy", "method": {"name": "r²SCAN", "program": "our DFT code", "known_error": "On oxides and halides in our tests, it missed measured formation enthalpies by 0.07 eV per atom and volumes by 1% on average. Its competing phases and elements may have used any of our builds. Put on one zero, their energies agreed within 0.13 meV per atom in nine of ten, but about one magnetic run in fifty ended in another state."}, "notes": ["A learned potential took the relaxation's first steps, and DFT finished it. No distortion of lower symmetry was looked for, except any that an order of spins or orbitals brings, so the crystal may be unstable against one.", "The values with spin–orbit coupling rest on a further run, with no atom moved. All the others leave it out. In our tests on six compounds, our DFT code and VASP differed by 0.01 eV per atom on average in the coupling's effect on the formation energy.", "The hull is built from a list of measured and predicted phases of these elements, in the same method. Most of those were relaxed by a learned potential and then loosely by DFT, which in a few left the potential's cell as it was.", "In our tests the cohesive energies of 22 transition metals missed by 0.4 eV per atom on average, and a compound carries its elements' errors in proportion.", "Without spin–orbit coupling, which lowers free atoms of Tl, Pb, Bi and Po, the cohesive energy is too high.", "Our list of phases has no other structure of this formula, so none was compared.", "In our tests on compounds of Rh, Ir, Pd, Pt or Au with oxygen or a halogen, the gap in r²SCAN was typically 30 to 50% narrower than HSE06's, which may itself be too wide."], "values": {"formation_energy_eV_per_atom": -0.468, "energy_above_hull_meV_per_atom": 61, "cohesive_energy_eV_per_atom": 3.19, "band_gap_eV": 1.6, "gap_is_direct": false, "least_direct_gap_eV": 1.92, "density_g_per_cm3": 6.14, "volume_Å3_per_atom": 16.05, "magnetic_order": "none", "formation_energy_with_spin_orbit_eV_per_atom": -0.439, "band_gap_with_spin_orbit_eV": 1.57, "least_direct_gap_with_spin_orbit_eV": 1.85, "dimensions_of_bonding": 3, "is_polar": false, "nearest_neighbours_Å": {"I–O": 1.9, "Pd–O": 2.0, "Tl–O": 2.81}, "neighbours": {"Tl": "6 O at 2.81 Å", "Pd": "6 O at 2.00 Å [PdO₆ octahedron, angles 78 to 95°]", "I": "6 O at 1.90 Å [IO₆ octahedron, angles 83 to 95°]", "O": "1 I at 1.90 Å, 1 Pd at 2.00 Å (I–O–Pd 99°) and 1 Tl at 2.81 Å"}, "lowest_mixture_of_other_formulas": [{"formula": "Tl2Pd2O7", "space_group": "Fd-3m", "share_of_atoms": 0.611, "formation_energy_eV_per_atom": -0.725, "structure_is_by_analogy": true}, {"formula": "I2O5", "space_group": "P2_1/c", "share_of_atoms": 0.389, "formation_energy_eV_per_atom": -0.221, "structure_is_from": "the Materials Project"}], "energy_above_that_mixture_meV_per_atom": 61}, "structure": {"cell": {"a": 5.158, "c": 6.268}, "sites": [["Tl", "1a", 0, 0, 0], ["Pd", "1d", "1/3", "2/3", 0.5], ["I", "1f", "2/3", "1/3", 0.5], ["O", "6l", 0.3777, 0.0148, 0.6714]], "relaxed_in": "r²SCAN", "before_relaxation": {"source": "a calculated one from the Alexandria database", "space_group": "P312", "cell": {"a": 5.249, "c": 6.298}, "sites": [["Tl", "1a", 0, 0, 0], ["Pd", "1d", "1/3", "2/3", 0.5], ["I", "1f", "2/3", "1/3", 0.5], ["O", "6l", 0.38, 0.0155, 0.6737]]}}, "notes_on_the_results": {"notes": ["Through its 6 O, Tl shares corners with 6 Pd and 6 I. Through its 6 O, Pd shares edges with 3 I, and corners with 6 Tl. Through its 6 O, I shares edges with 3 Pd, and corners with 6 Tl.", "The formation energy is relative to hcp Tl, fcc Pd (ferromagnetic in r²SCAN, unlike the real metal; the moments lower that metal by about 10 meV per Pd atom), solid I₂ and O₂ molecules.", "No moments survive from a start with parallel spins.", "The band gap is indirect, from A to a point near k = (0.66, −0.33, 0.41). The least direct gap lies at a point near k = (0.62, −0.25, 0.33). Here k is in the reciprocal axes of the conventional cell."]}, "run_times": {"relaxation_and_ground_state": ["The learned potential PET-MAD, first guess at the structure, which DFT may not use (9 atoms): 10 s on 4 vCPUs (AMD EPYC).", "Our DFT code, r²SCAN single point, 2 runs (9 atoms): 7 s (4×4×4 k-mesh) and 16 s (81 k-points, spin-polarised) on 4 vCPUs (Intel Xeon).", "Our DFT code, r²SCAN relaxation (9 atoms, 81 k-points, 7 steps): 14 s on 4 vCPUs (Intel Xeon).", "Our DFT code, r²SCAN relaxation (9 atoms, 294 k-points, 2 steps): 5 s on 16 vCPUs (AMD EPYC).", "Our DFT code, r²SCAN single point with band energies, 3 runs (9 atoms, 81 k-points): from 12 s (bands at 33 k-points) to 19 s (bands at 67 k-points) on 4 vCPUs (Intel Xeon), summing to 46 s.", "Our DFT code, r²SCAN+SOC single point with band energies (9 atoms, 4×4×4 k-mesh, bands at 11 k-points): 19 s on 4 vCPUs (Intel Xeon).", "Together these used 8.8 vCPU-minutes."]}}